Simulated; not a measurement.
{"formula": "LaCu2InO4", "space_group": "P-3m1", "property": "refractive index and optical absorption", "method": {"name": "r²SCAN by independent particles, moved to HSE06's gap, without excitons, local fields, phonons or spin–orbit coupling", "program": "dft", "known_error": "In our tests on 54 crystals with direct gaps over 1.2 eV, it missed the refractive index measured below the gap by 3% on average, while Abbe numbers were about a quarter too high, and absorption near the edge was often only half the measured."}, "notes": ["The onsets share the error of HSE06's gap. In our tests on 80 compounds of Cu or Ag, HSE06 missed the measured gap by 0.35 eV on average, and was usually too narrow.", "The remaining notes are on the crystal's structure and ground state.", "r²SCAN binds monovalent Cu in oxides too weakly against divalent Cu and the metal, by about 0.1 eV for each Cu atom in our test against measurement. So it makes Cu₂O unstable against CuO and Cu, though the real one is stable.", "r²SCAN puts Cu's and Ag's filled d levels too high, so such a compound's gap is typically 0.8 to 1.5 eV too narrow, and can close."], "caution": "Some of these results are doubtful; see the notes after them.", "values": {"refractive_index_at_long_wavelengths": 2.09, "electronic_permittivity": 4.36, "refractive_index_at_589_nm": 2.2, "refractive_index_at_589_nm_by_polarisation": {"across c": 2.26, "along c": 2.06}, "birefringence_at_long_wavelengths": 0.133, "birefringence_at_589_nm": 0.197, "abbe_number": null, "onset_of_direct_absorption_at_1_per_μm_eV": 2.36, "onset_above_band_gap_eV": 0.77, "onset_of_direct_absorption_at_10_per_μm_eV": 4.65, "direct_absorption_at_589_nm_per_μm": 0, "efficiency_of_an_ideal_solar_cell_0.5_μm_thick_by_direct_absorption_percent": 8.5}, "structure": {"cell": {"a": 3.607, "c": 11.379}, "sites": [["La", "1a", 0, 0, 0], ["Cu", "2d", "1/3", "2/3", 0.2604], ["In", "1b", 0, 0, 0.5], ["O", "2d", "1/3", "2/3", 0.1021], ["O", "2d", "1/3", "2/3", 0.4196]], "relaxed_in": "r²SCAN", "starting_structure": "a calculated one from the Open Quantum Materials Database"}, "ground_state": {"method": "r²SCAN", "program": "dft", "energy_above_hull_meV_per_atom": 131, "magnetic_order": "none"}, "notes_on_the_results": {"notes": ["Every transition is moved up by 1.39 eV, which makes the least direct gap 2.35 eV, as in HSE06. The band gap in HSE06 is 1.60 eV, and without phonons nothing is absorbed between the two.", "The transition across r²SCAN's least direct gap, at Γ, is weak: its Kane energy 2|p|²/m is 0.33 eV, as a mean over polarisations (0.49 across c and 0.00 along c). That is summed over the 2 transitions within about 0.03 eV of the lowest. The first transition at that point whose mean Kane energy is 1 eV or more lies 2.36 eV higher.", "Some polarisation reaches 1 per μm at 2.35 eV, and at 2.98 eV all of them do, a spread of 0.63 eV. By axis, it is first reached at 2.35 eV across c and 2.98 eV along c.", "Up to 9 eV, the mean ε₂, smoothed by 0.1 eV, has peaks of 0.56 at 2.8 eV and 8.4 at 5.1 eV.", "The mean index rises by 0.0912 from 656 to 486 nm, for an Abbe number of 13.1, which doesn't count, since the crystal absorbs at or near those wavelengths.", "Sunlight (AM1.5G) offers 25.6 mA/cm² above the band gap of 1.60 eV, of which a film 500 nm thick on a mirror, with no reflection at its front, absorbs 7.3 by direct transitions. With only the radiative loss of a perfect absorber with that gap, a film's efficiency would be 8.5%. With so indirect a gap a real film also absorbs with a phonon's help, as silicon does, and could be far more efficient. That is as uncertain as the absorption near the edge.", "The shift exceeds the gap that it corrects, so the strength of the absorption near the edge is uncertain. r²SCAN misplaces the f levels of La, so the transitions from or to them are unreliable."]}, "run_times": {"this_property": ["HSE06 single point with band energies (8 atoms, 144 k-points, bands at 3 k-points): 25 s on 16 vCPUs (Intel Xeon).", "r²SCAN single point with independent-particle optics, 2 runs (8 atoms, 300 k-points): 14 s (1 k-point for the optics, 24 empty bands) and 5.6 min (39 empty bands, k·p interpolation between the k-points) on 4 vCPUs (AMD EPYC).", "Together these used 30 vCPU-minutes."]}}